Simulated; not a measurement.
{"formula": "C6H5F", "space_group": "P4_32_12", "property": "band gap", "method": {"name": "HSE06, without phonons or spin–orbit coupling, but for the values that name the coupling", "program": "dft", "known_error": "In our tests on crystals of molecules or rare-gas atoms, HSE06's gap was 2 to 4.6 eV narrower than our G₀W₀'s and 3.8 narrower than one measured band gap, though 0.3 above one edge of absorption."}, "notes": ["HSE06's band edges were sought on its k-mesh, at points where the ground state's bands lie at or near their edges, and where its own levels pointed to a narrower gap. So a place that symmetry doesn't fix is usually taken from those bands, and is only rough.", "Coordinates of k are in the reciprocal axes of the conventional cell."], "values": {"band_gap_eV": 5.35, "gap_type": "indirect", "valence_top_at": "near k = (0.32, 0.32, 0)", "conduction_bottom_at": "M", "least_direct_gap_eV": 5.39, "least_direct_gap_at": "near k = (0.42, 0.42, 0)", "band_gap_with_spin_orbit_eV": 5.36}, "structure": {"cell": {"a": 5.622, "c": 14.372}, "sites": [["C", "4a", 0.0125, 0.0125, 0], ["C", "4a", 0.6674, 0.6674, 0], ["C", "8b", 0.0454, 0.8145, 0.9445], ["C", "8b", 0.1311, 0.359, 0.4445], ["H", "4a", 0.531, 0.531, 0], ["H", "8b", -0.0148, 0.6114, 0.1508], ["H", "8b", 0.2037, 0.7984, 0.9021], ["F", "4a", 0.1832, 0.1832, 0]], "relaxed_in": "r²SCAN+rVV10", "starting_structure": "a measured one from the Crystallography Open Database"}, "ground_state": {"method": "r²SCAN+rVV10", "program": "dft", "energy_above_hull_meV_per_atom": 192, "band_gap_eV": 4.53, "magnetic_order": "none"}, "notes_on_the_results": {"notes": ["At their nearest, the two edges' k-points lie 0.28 Å⁻¹ apart.", "The gap with spin–orbit coupling is HSE06's, plus the 0.01 eV that the coupling adds to the gap in r²SCAN on this structure.", "The remaining notes are on the crystal's structure and ground state.", "Its volume ends 7% smaller than in the measured structure from which it began. The calculation leaves out thermal and zero-point expansion."]}, "run_times": {"this_property": ["HSE06 single point with band energies (48 atoms, 16 k-points, bands at 5 k-points): 40 s on 16 vCPUs (AMD EPYC).", "r²SCAN single point (48 atoms, 18 k-points): 14 s on 4 vCPUs (AMD EPYC).", "r²SCAN single point (48 atoms, 100 k-points): 10 s on 16 vCPUs (AMD EPYC).", "r²SCAN single point with band energies, 2 runs (48 atoms, 18 k-points): 8 s (bands at 11 k-points) and 9 s (bands at 26 k-points) on 16 vCPUs (AMD EPYC).", "r²SCAN single point with band energies (48 atoms, 18 k-points, bands at 7 k-points): 19 s on 4 vCPUs (AMD EPYC).", "r²SCAN+SOC single point with band energies (48 atoms, 18 k-points, with a search for the band edges over many further k-points): 77 s on 16 vCPUs (AMD EPYC).", "Together these used 41 vCPU-minutes.", "Of these, the runs added for a study of the band edges with spin–orbit coupling (methods run: r²SCAN, r²SCAN+SOC) used 30 vCPU-minutes.", "A calculation may also rest on runs that weren't added for it."]}}